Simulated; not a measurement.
{"material": "amorphous SiO₂/largely crystalline HfO₂ with an oxide layer of 75% Sc and 25% Gd", "family": "dipole layers between amorphous silica and largely crystalline hafnia", "design": {"dopant": "Sc", "codopant": "Gd", "share": 25}, "added_cations_1e14_per_cm2": {"Gd": 1.81, "Sc": 5.44}, "method": "Learned potentials made this structure. NEP89 quenched the two films, and PET-MAD relaxed them, and then, with every mass set to 25 u, melted the middle of the stack at 5000 K, held it at 3200 K for 4.5 ps, cooled it to 1400 K in 9 ps and then to 100 K, and relaxed it. r²SCAN in VASP at 420 eV (PAW, Γ point, dipole correction) then relaxed it for up to 12 steps, towards 0.12 eV/Å. Atoms tagged 0 stayed where the potentials put them, and those tagged 2 moved as one body. A threshold shift is the vacuum step of a blank, which is the same stack with a layer of HfO₂, less this stack's. The learned potential is poor for open 4f shells, so it melted Y in place of Gd, and only the DFT relaxation tells the two apart. There Gd is trivalent, with its 4f electrons held in the core, so their levels are left out of the gap. Our DFT code has no PAW file of Eu, Gd or Yb with 4f in the core, so VASP calculated these cells. The undoped ones are our DFT code's.", "check_against_measurements": "This method missed its check: for six elements, differences between mean shifts were 0.32 V off, where 0.25 was allowed and predicting no change gives 0.44. That supports a large change's direction, and not its size. The other quantities are unchecked. Measured with Gd alone, in other stacks: about −0.35 V from a cap of unknown dose, though +0.11 V without the gate's silicon overlayer (Caraveo-Frescas et al., Applied Physics Letters, 2012). Measured with Sc alone, in other stacks: −0.05 V for a whole film of its oxide, with fixed charge taken out (Adachi et al., ECS Transactions 11(4), 157, 2007).", "limits": "There is no silicon channel, gate metal or fixed charge, and the layer was put at the interface by hand. The potentials have no explicit long-range electrostatics. PET-MAD's energies favour large dipoles more than r²SCAN's do, so it probably exaggerates differences between layers. The slab's free faces can set its gap. The melt's height is fixed by an assumed volume for each oxide, which the added thickness mostly repeats.", "note": "This is one small glass. Its step scatters from glass to glass by 0.6 to 1.2 V, depending on the layer, so only the mean of many is a prediction. A state's shares are of its weight inside VASP's PAW spheres, and another division would give other shares.", "zero_of_the_shifts": "The blank only adds HfO₂ to HfO₂, which should shift nothing, yet its vacuum step lies 0.26 ± 0.05 V from that of the stack with no layer, for an unknown cause. So the zero of these shifts is unsure by about that much, and those from the blank were mostly more negative than the measured ones.", "threshold_shift_of_all_cells_V": {"mean": -0.302, "standard_error": 0.073, "cells": 128, "mean_from_the_stack_with_no_layer": -0.037}, "r2SCAN": {"vacuum_step_hafnia_less_silica_eV": -2.326, "slab_gap_eV": 3.828, "highest_filled_state_shares": {"O": 0.94, "Si": 0.01, "Hf": 0.0, "Sc": 0.0, "Gd": 0.05}, "lowest_empty_state_shares": {"O": 0.14, "Si": 0.0, "Hf": 0.85, "Sc": 0.0, "Gd": 0.0}, "threshold_shift_V": 1.181, "largest_force_left_eV_per_angstrom": 0.235, "dopants": {"Gd": {"effective_coordination_number": 4.09, "oxygen_bond_angstrom": 2.231, "share_of_its_oxygens_on_Si": 1.0, "share_of_its_oxygens_on_Hf": 0.12}, "Sc": {"effective_coordination_number": 5.22, "oxygen_bond_angstrom": 2.117, "share_of_its_oxygens_on_Si": 0.4, "share_of_its_oxygens_on_Hf": 0.68}}, "Si_O_Si_bridges": 39, "oxygens_on_one_Si": 18, "O_O_bonds": 0}, "structure_from_the_learned_potentials": {"cell_angstrom": [10.5, 10.5, 29.0], "elements": "O O O O O O O O O Si O O Si Si O Si Si Si O O O O O O O Si O O O O O Si O O O O O O O O O O Si Si Si O Si O O O Si O O O Si Si O O Si Si Si O Si O Si Si O O Si O Si Si O Hf O O Hf Hf Hf O O Hf Hf O O O O Hf O O O O Hf Hf Hf Hf Hf O O O O Hf Hf O O O Hf O Hf O O O Hf Hf O O Hf O O Hf O Hf O O O Hf Hf O O O O O O Hf O O O O O O O O O O O O O O Sc O Gd Sc Sc O Sc Gd O O Sc O O O Sc O", "tags": "01101110110101000101001000100111001000011100110111111101000100000100111121112212122111121122111111222112222212221121222222121221111122122212111111111111111111111111", "positions_angstrom": [[2.528, 2.356, 7.976], [2.699, 7.736, 11.323], [9.65, 0.85, 10.603], [9.384, 2.866, 5.703], [2.69, 2.864, 12.531], [0.046, 4.768, 12.475], [6.916, 8.318, 12.66], [5.701, 1.542, 8.361], [4.058, 2.164, 10.348], [1.573, 7.808, 10.137], [9.777, 0.232, 5.973], [0.567, 6.631, 10.588], [1.121, 2.605, 8.75], [7.367, 9.388, 13.86], [4.651, 5.591, 5.433], [5.046, 5.304, 8.588], [5.757, 1.38, 6.748], [9.836, 9.895, 10.008], [10.267, 6.33, 7.789], [10.053, 3.807, 15.826], [6.161, 8.542, 8.091], [0.676, 4.146, 8.593], [3.637, 5.808, 13.011], [8.3, 8.687, 6.421], [2.06, 7.514, 8.574], [2.782, 2.344, 6.357], [3.956, 8.326, 13.538], [6.246, 7.569, 5.648], [6.214, 5.723, 7.556], [8.831, 8.98, 10.91], [0.84, 9.244, 10.176], [9.96, 5.728, 11.338], [2.756, 3.814, 5.67], [6.211, 10.37, 6.274], [6.594, 2.026, 10.83], [10.495, 1.789, 7.909], [9.468, 9.701, 8.427], [2.093, 6.323, 6.264], [4.251, 1.66, 6.135], [3.004, 0.398, 11.913], [1.466, 2.175, 10.282], [5.157, 9.11, 10.422], [6.706, 8.83, 6.594], [8.045, 3.649, 6.29], [2.887, 7.269, 12.863], [8.634, 5.41, 14.66], [3.29, 5.213, 6.252], [7.028, 7.235, 10.239], [2.291, 4.208, 14.688], [4.72, 6.656, 9.411], [2.762, 1.835, 11.236], [5.578, 4.04, 9.423], [4.906, 4.283, 14.844], [8.846, 6.652, 12.071], [1.117, 7.121, 7.303], [8.539, 3.823, 15.134], [1.428, 1.684, 5.709], [7.371, 4.934, 5.461], [9.78, 4.975, 8.555], [2.446, 2.6, 14.097], [6.162, 5.963, 5.95], [6.855, 2.518, 6.313], [9.676, 9.382, 6.857], [8.59, 4.231, 7.73], [10.389, 1.69, 6.277], [5.733, 7.931, 9.524], [3.717, 4.89, 7.782], [0.492, 8.458, 6.611], [3.648, 5.2, 14.511], [9.221, 4.989, 10.082], [5.517, 2.436, 9.724], [7.905, 7.8, 11.448], [3.511, 9.143, 23.567], [5.198, 1.664, 19.379], [0.042, 0.684, 19.738], [3.487, 5.56, 19.934], [1.762, 2.742, 23.136], [1.762, 7.991, 23.134], [3.419, 4.326, 18.348], [7.014, 6.702, 23.503], [9.128, 3.316, 18.535], [3.511, 5.327, 22.036], [5.262, 7.99, 23.135], [3.506, 0.297, 19.854], [2.034, 0.496, 17.749], [6.015, 9.578, 14.786], [7.086, 5.572, 19.893], [0.015, 0.077, 22.036], [8.556, 5.733, 17.705], [3.341, 9.269, 16.084], [0.01, 3.893, 23.56], [5.26, 9.457, 21.747], [1.874, 1.638, 19.41], [6.992, 9.555, 18.24], [5.283, 6.9, 19.427], [8.795, 6.952, 19.397], [7.089, 4.329, 18.172], [5.267, 5.405, 18.067], [0.013, 6.703, 23.503], [3.513, 1.453, 23.509], [1.762, 4.206, 21.745], [4.931, 8.025, 15.482], [3.545, 9.472, 18.178], [8.764, 9.461, 21.743], [1.764, 1.48, 21.555], [8.765, 6.732, 21.548], [8.762, 2.74, 23.129], [0.013, 9.144, 23.56], [8.668, 1.636, 19.419], [7.009, 3.891, 23.556], [5.258, 1.478, 21.549], [7.013, 1.451, 23.5], [8.504, 7.083, 15.85], [1.676, 6.972, 19.431], [5.262, 6.729, 21.551], [8.609, 0.323, 17.905], [5.26, 2.741, 23.13], [8.761, 4.21, 21.741], [8.767, 1.481, 21.547], [0.011, 5.326, 22.034], [1.764, 6.728, 21.551], [7.012, 0.075, 22.034], [8.619, 8.301, 17.619], [3.512, 3.894, 23.562], [1.934, 5.688, 17.861], [7.011, 5.326, 22.034], [3.512, 0.076, 22.04], [8.267, 2.862, 13.912], [5.306, 0.27, 17.895], [4.915, 2.942, 17.579], [10.485, 5.633, 19.765], [6.994, 8.104, 19.626], [1.765, 9.455, 21.743], [8.763, 7.993, 23.131], [6.962, 0.3, 19.894], [3.512, 6.702, 23.506], [0.012, 1.452, 23.506], [5.259, 4.208, 21.74], [3.58, 8.044, 19.627], [7.012, 9.142, 23.56], [5.264, 8.267, 17.669], [3.568, 2.852, 19.752], [3.522, 6.446, 15.578], [0.577, 9.482, 15.988], [10.404, 8.193, 19.54], [1.544, 7.111, 13.816], [1.771, 8.362, 17.936], [6.86, 2.798, 19.47], [1.646, 7.736, 15.887], [6.55, 6.953, 15.723], [8.353, 1.851, 11.96], [1.971, 0.361, 15.701], [10.412, 9.555, 17.939], [8.561, 8.724, 14.698], [5.41, 2.652, 15.668], [4.901, 9.984, 12.245], [1.566, 3.214, 18.23], [7.377, 0.266, 13.048], [0.315, 5.281, 14.344], [7.322, 3.549, 16.253], [1.182, 1.72, 14.514], [3.666, 1.825, 14.932], [0.039, 4.562, 17.692], [0.076, 6.532, 16.03]]}, "structure_after_r2SCAN": {"cell_angstrom": [10.5, 10.5, 29.0], "elements": "O O O O O O O O O Si O O Si Si O Si Si Si O O O O O O O Si O O O O O Si O O O O O O O O O O Si Si Si O Si O O O Si O O O Si Si O O Si Si Si O Si O Si Si O O Si O Si Si O Hf O O Hf Hf Hf O O Hf Hf O O O O Hf O O O O Hf Hf Hf Hf Hf O O O O Hf Hf O O O Hf O Hf O O O Hf Hf O O Hf O O Hf O Hf O O O Hf Hf O O O O O O Hf O O O O O O O O O O O O O O Sc O Gd Sc Sc O Sc Gd O O Sc O O O Sc O", "tags": "01101110110101000101001000100111001000011100110111111101000100000100111121112212122111121122111111222112222212221121222222121221111122122212111111111111111111111111", "positions_angstrom": [[2.528, 2.356, 7.976], [2.746, 7.967, 11.188], [9.654, 1.013, 10.481], [9.384, 2.866, 5.703], [2.884, 3.222, 12.318], [0.118, 4.956, 12.383], [6.958, 8.673, 12.635], [5.701, 1.542, 8.361], [4.081, 1.867, 10.359], [1.574, 7.975, 10.079], [9.777, 0.232, 5.973], [0.499, 6.87, 10.559], [1.121, 2.605, 8.75], [7.543, 9.78, 13.752], [4.651, 5.591, 5.433], [5.046, 5.304, 8.588], [5.757, 1.38, 6.748], [9.867, 10.026, 9.965], [10.267, 6.33, 7.789], [10.187, 4.166, 15.581], [6.161, 8.542, 8.091], [0.676, 4.146, 8.593], [3.894, 6.194, 12.803], [8.3, 8.687, 6.421], [2.06, 7.514, 8.574], [2.782, 2.344, 6.357], [4.183, 8.724, 13.322], [6.246, 7.569, 5.648], [6.214, 5.723, 7.556], [8.913, 9.134, 10.93], [0.9, 9.445, 10.088], [9.944, 5.914, 11.292], [2.756, 3.814, 5.67], [6.211, 10.37, 6.274], [6.5, 1.966, 10.848], [10.495, 1.789, 7.909], [9.468, 9.701, 8.427], [2.093, 6.323, 6.264], [4.251, 1.66, 6.135], [2.91, 0.627, 12.186], [1.476, 2.241, 10.297], [5.087, 9.212, 10.334], [6.706, 8.83, 6.594], [8.045, 3.649, 6.29], [3.107, 7.637, 12.709], [8.773, 5.776, 14.449], [3.29, 5.213, 6.252], [7.021, 7.413, 10.292], [2.556, 4.616, 14.501], [4.764, 6.649, 9.443], [2.734, 1.945, 11.283], [5.479, 4.01, 9.461], [5.193, 4.617, 14.521], [8.814, 6.803, 12.036], [1.117, 7.121, 7.303], [8.664, 4.202, 14.919], [1.428, 1.684, 5.709], [7.371, 4.934, 5.461], [9.78, 4.975, 8.555], [2.657, 3.026, 13.907], [6.162, 5.963, 5.95], [6.855, 2.518, 6.313], [9.676, 9.382, 6.857], [8.59, 4.231, 7.73], [10.389, 1.69, 6.277], [5.703, 7.986, 9.526], [3.717, 4.89, 7.782], [0.492, 8.458, 6.611], [3.941, 5.571, 14.292], [9.228, 5.058, 10.086], [5.466, 2.409, 9.7], [7.917, 8.014, 11.464], [3.607, 9.702, 23.172], [5.294, 2.19, 18.99], [0.151, 1.215, 19.351], [3.573, 6.096, 19.565], [1.858, 3.301, 22.741], [1.859, 8.55, 22.739], [3.54, 4.851, 17.99], [7.11, 7.261, 23.108], [9.254, 3.849, 18.283], [3.607, 5.886, 21.641], [5.358, 8.549, 22.74], [3.604, 0.836, 19.477], [2.193, 1.026, 17.322], [6.357, 10.027, 14.881], [7.187, 6.124, 19.551], [0.112, 0.636, 21.641], [8.654, 6.23, 17.411], [3.486, 9.628, 15.781], [0.106, 4.451, 23.165], [5.357, 10.016, 21.352], [1.98, 2.154, 18.98], [7.095, 10.076, 17.822], [5.397, 7.448, 19.06], [8.885, 7.508, 19.036], [7.177, 4.851, 17.878], [5.384, 5.911, 17.764], [0.109, 7.262, 23.108], [3.609, 2.011, 23.114], [1.859, 4.765, 21.35], [5.133, 8.452, 15.206], [3.666, 9.995, 17.828], [8.86, 10.02, 21.348], [1.86, 2.039, 21.16], [8.861, 7.291, 21.154], [8.858, 3.299, 22.734], [0.109, 9.703, 23.166], [8.764, 2.141, 19.036], [7.105, 4.45, 23.161], [5.355, 2.037, 21.154], [7.109, 2.01, 23.105], [8.647, 7.469, 15.571], [1.798, 7.515, 19.088], [5.358, 7.288, 21.156], [8.691, 0.85, 17.507], [5.356, 3.3, 22.735], [8.858, 4.768, 21.346], [8.864, 2.04, 21.152], [0.108, 5.885, 21.639], [1.861, 7.287, 21.156], [7.108, 0.634, 21.639], [8.726, 8.798, 17.269], [3.608, 4.452, 23.167], [2.103, 6.293, 17.482], [7.107, 5.885, 21.639], [3.608, 0.634, 21.645], [8.261, 3.208, 13.756], [5.411, 0.794, 17.511], [5.035, 3.457, 17.258], [10.612, 6.176, 19.411], [7.107, 8.647, 19.246], [1.861, 10.014, 21.348], [8.86, 8.552, 22.736], [7.06, 0.813, 19.5], [3.608, 7.26, 23.111], [0.108, 2.01, 23.111], [5.356, 4.766, 21.345], [3.708, 8.583, 19.29], [7.109, 9.701, 23.165], [5.378, 8.762, 17.362], [3.667, 3.374, 19.374], [3.817, 6.8, 15.374], [0.732, 9.818, 15.654], [10.492, 8.714, 19.185], [1.783, 7.419, 13.689], [1.885, 8.936, 17.679], [6.962, 3.3, 19.121], [1.851, 8.025, 15.739], [6.709, 7.326, 15.484], [8.444, 2.22, 11.774], [2.114, 0.67, 15.233], [10.504, 10.057, 17.55], [8.821, 9.081, 14.416], [5.646, 2.979, 15.39], [5.072, 10.542, 11.896], [1.694, 3.782, 17.89], [7.54, 0.628, 12.914], [0.517, 5.603, 14.182], [7.484, 3.956, 16.069], [1.337, 2.224, 14.301], [3.865, 2.206, 14.688], [0.142, 5.099, 17.409], [0.196, 6.884, 15.831]]}, "run_times": ["melt and quench of 2 cells with the learned potential PET-MAD, 64 runs (164 atoms): 2,049 to 6,253 s each on 4 vCPUs (AMD EPYC, Intel Xeon).", "r²SCAN relaxation in VASP, 128 runs (164 atoms): 1,185 to 4,456 s each on 16 vCPUs (AMD EPYC, Intel Xeon).", "HSE06 single point in VASP, 4 runs (164 atoms): 1,251 to 1,996 s each on 16 vCPUs (AMD EPYC, Intel Xeon)."]}